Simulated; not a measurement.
{"fragment": "IrCl(CO)3", "formula": "IrC3O3Cl", "covered_by": "O*, 8 in the cell, or 7.8 a nm²", "face": "Ir(111)", "about": "Part of a network of reactions for the thermal atomic layer deposition of Ir on itself. The slab was cut from the crystal at rev-vdW-DF2's lattice (a = 3.859 Å), and is 11.1 Å thick, with its lowest 67% of atoms held. In rev-vdW-DF2's tests of this slab with Cl, CO and an adatom, a finer k-mesh than the energies' moved an energy of adsorption by up to 0.02 eV (1.0%), a wider cell (where the site was the same) by 0.05 eV (2.3%), and more held layers by 0.06 eV (2.9%), where the percentages are of those energies' mean size.", "method": "Plane-wave PAW DFT in our DFT code. rev-vdW-DF2 made the structures and vibrations, from starts that learned potentials proposed, and r²SCAN+rVV10, optB88-vdW and RPBE are single points on those structures. optB88-vdW is close kin to rev-vdW-DF2, so their agreement shows little. RPBE has no dispersion, so it binds large fragments too weakly, to the slab and to each other. A star marks what is adsorbed. Energies are electronic, with no zero-point energy unless they say so. PET-MAD ran with D3 dispersion. The slab is Ir96, with its lowest 64 atoms held, in a cell of 1.03 nm² by 30 Å, with a dipole correction. Its k-mesh is 2×2 shifted for structures and 3×3 shifted for energies, which are extrapolated from a Gaussian smearing of 0.2 eV. Each energy had a search for lower electronic states. rev-vdW-DF2's also tested for a magnet, and the other methods have spin only where it found one. In a bond or a structure the slab's atoms are marked (s) and the layer's (l), and z is from the slab's highest atom under the layer alone. Atoms count as bonded within 1.22 times the sum of their covalent radii plus 0.1 Å, and hollows of different stacking aren't told apart. Wavenumbers are with the slab held still, so by the reduced mass the stretch of a bond to one of its atoms is too low, by up to about half where that atom is much the lighter. The layer is held still too, so the stretch of a heavy atom's bond to one of its light atoms can be several times too low. The layer's copies are spectators, and whatever the equation names is added to them. Every structure has that same count, which stay whole on the slab but are arranged anew, and its energy is taken against the layer alone, as its own search arranged it, which needn't be the lowest way. What is added can squeeze the spectators into the rest of a small cell, which can cost more than on a wide face at this coverage. Only a metal atom that is added, bare or in a complex, may bond to spectators, and not if one of its ligands is their like. Any other bond to one counts as another species, and so as another step. Whether such a layer would form, or last at a process's temperature, isn't tested here.", "the_layer_alone_in_rev-vdW-DF2": {"copies_by_their_bonds": {"O to 3 Ir": 8}}, "known_errors": ["Against 9 binding energies of H, O and small molecules on Ru, Rh and Ir, derived from measurements, the mean absolute error was 0.33 eV (29% of the mean size) in rev-vdW-DF2, 0.49 (43%) in r²SCAN+rVV10, 0.33 (29%) in optB88-vdW and 0.29 (25%) in RPBE. In rev-vdW-DF2, all of them were too strong. RPBE's error is mostly that of NH₃ and two alkanes, which it binds too weakly or not at all. In rev-vdW-DF2, 7 differences between them of over 0.2 eV (0.61 on average) were 25% off, and 100% had the right sign. So rev-vdW-DF2 missed our pass mark (0.2 eV and 25%, with differences under 50% off and 85% right in sign). Trends between faces are barely tested. No measured case had a halogen, a precursor or a large ligand, or was on Mo or a compound.", "In all 26 whole reactions that were checked against tabulated enthalpies (of metal halides, carbonyls and RuO₄), all four methods put the way from the gaseous precursor to the film too far uphill, by a mean 1.6 to 1.9 eV a molecule (47% to 57% of the mean size). Their spread doesn't show this error, and how it's shared among the steps is unknown.", "That check is of clean faces. Among spectators only two values were checked, water's binding among O on Ru and CO's barrier to burning among O on Rh (with 0.44 of a layer, against the measured 0.5), and the mean absolute error was 0.18 eV (20% of the mean size) in rev-vdW-DF2, 0.33 (37%) in r²SCAN+rVV10, 0.18 (21%) in optB88-vdW and 0.27 (30%) in RPBE. These are too few for a pass.", "A lower arrangement may exist. A fragment that is no step's reactant has seldom had such a start.", "Of 161 random states and tops on covered faces, a search twice as long from another seed found one lower by over 0.1 eV for 29 (18%), by 1.12 eV at most, and only a higher one for 25. It found one for 1 of the 2 that had none.", "In 14 random cases with no spin in the narrower cells, VASP's r²SCAN+rVV10 gave the saddles' heights over their two ends within 0.008 eV of this program's on average (1.0% of their mean size), and 0.04 eV at worst."], "search": "The learned potential PET-MAD relaxed 56 starts, and then 48 changes to the lowest. The starts brought the free molecule down onto the layer or into a hole in it, or took its poses from the clean face, so a lower form may lie behind a barrier. Some were set aside, as it broke up (1 start). Another learned potential relaxed the lowest again. DFT relaxed 5 of the proposed structures.", "reaction": "IrCl(CO)3(g) → IrCl(CO)3*", "its_energy_eV": {"covered": {"rev-vdW-DF2": -1.96, "r²SCAN+rVV10": -2.52, "optB88-vdW": -1.88, "RPBE": -0.06, "range": "2.46 eV, 153% of their mean size (0.64 eV without RPBE)", "signs": "agree"}, "clean": {"rev-vdW-DF2": -3.33, "r²SCAN+rVV10": -3.95, "optB88-vdW": -3.24, "RPBE": -1.56}}, "rise_from_the_clean_face_eV": {"rev-vdW-DF2": 1.37, "r²SCAN+rVV10": 1.43, "optB88-vdW": 1.36, "RPBE": 1.5, "range": "0.14 eV, 10% of their mean size (0.07 eV without RPBE)", "signs": "agree"}, "entrance": "PET-MAD pressed the molecule through the layer onto the slab and lifted it off in several ways, and DFT relaxed only the highest point of the lowest one or two, with the height of its centre held and springs that keep its bonds from stretching far, which can raise it. A point whose layer then moved by over 0.8 Å is passed over, so the easiest way in may be lower. It lay 3.7 Å from the slab, and at -0.52 eV against the free molecule in rev-vdW-DF2. So no clear barrier over the gas was seen, but the potential may hide one further in.", "in_rev-vdW-DF2": {"bonded": "Ir to 3 Ir; C to 1 Ir; Cl to 1 Ir", "bonded_on_the_clean_face": "Ir to 3 Ir; C to 1 Ir (×2); Cl to 1 Ir", "bonds_to_the_slab_Å": {"Ir1–Ir(s)": [2.68, 2.68, 2.91], "C2–Ir(s)": [2.02], "Cl8–Ir(s)": [2.38]}, "own_bonds_Å": {"Ir1–C2": 2.05, "C2–O3": 1.18, "Ir1–C4": 1.91, "C4–O5": 1.15, "Ir1–C6": 1.91, "C6–O7": 1.15, "Ir1–Cl8": 2.65}, "bader_charge_e": 0.02, "bader_charges_e": {"Ir1": 0.64, "C2": 0.84, "O3": -1.06, "C4": 1.04, "O5": -1.06, "C6": 1.04, "O7": -1.06, "Cl8": -0.35}, "work_function_eV": {"the_layer_alone": 6.22, "with_it": 5.91}, "wavenumbers_cm-1": "44 51 57 76 80 83 98 121 130 152 254 256 394 407 419 432 443 459 490 509 571 1801 2032 2077", "to_the_nearest_spectators_Å": ["C2–O(l) 3.11", "C2–O(l) 3.12", "Ir1–O(l) 3.15"], "structure_Å": "Ir1 0.00 0.00 2.25; C2 1.77 -1.01 2.03; O3 2.52 -1.44 2.83; C4 -0.68 -1.26 3.51; O5 -1.09 -2.03 4.25; C6 0.73 1.21 3.53; O7 1.18 1.95 4.29; Cl8 -2.29 1.32 2.32; Ir(s) 1.63 -0.93 0.02; Ir(s) 0.27 1.37 -0.03; Ir(s) -1.05 -0.91 -0.03; Ir(s) -2.47 1.43 -0.05; O(l) 4.27 0.67 1.26; O(l) 1.56 -4.03 1.26; O(l) -2.43 -1.72 1.22"}, "doubts": ["Some of these results are doubtful; see the notes after them."], "notes_on_the_results": {"doubts": ["On PET-MAD 22 of 64 starts of IrCl(CO)3* on the clean face broke up, so it may split as it lands. Its state is only the lowest that stayed whole."]}, "run_times": ["a search for a fragment's layers with the learned potential PET-MAD (114 atoms): 1,346 s on 16 vCPUs (AMD EPYC).", "anneals by molecular dynamics, and relaxations with a learned potential, and not DFT (104 atoms): 141 s on one shared H100.", "relaxations with a learned potential, and not DFT, 2 runs (104 to 112 atoms): 1 s each on one shared H100.", "rev-vdW-DF2 relaxation of a slab in our DFT code, 9 runs (104 to 112 atoms): 69 to 903 s each on 16 vCPUs (AMD EPYC, Intel Xeon).", "rev-vdW-DF2 single point on a slab in our DFT code, with a search for lower electronic states, 5 runs (104 to 112 atoms): 49 to 1,434 s each on 16 vCPUs (AMD EPYC, Intel Xeon).", "a search for a fragment's poses with the learned potential PET-MAD (104 atoms): 757 s on 16 vCPUs (AMD EPYC).", "a search for a fragment's poses among spectators with the learned potential PET-MAD (112 atoms): 1,007 s on 16 vCPUs (Intel Xeon).", "r²SCAN+rVV10 single point on a slab in our DFT code, with a search for lower electronic states, 3 runs (104 to 112 atoms): 360 to 464 s each on 16 vCPUs (Intel Xeon).", "optB88-vdW single point on a slab in our DFT code, with a search for lower electronic states, 3 runs (104 to 112 atoms): 102 to 133 s each on 16 vCPUs (AMD EPYC, Intel Xeon).", "RPBE single point on a slab in our DFT code, with a search for lower electronic states, 3 runs (104 to 112 atoms): 72 to 87 s each on 16 vCPUs (AMD EPYC, Intel Xeon).", "rev-vdW-DF2 force constants of an adsorbate by finite differences in our DFT code, 2 runs (112 atoms): 664 to 959 s each on 16 vCPUs (AMD EPYC, Intel Xeon).", "rev-vdW-DF2 relaxation with a molecule's height held in our DFT code, with the learned potential PET-MAD choosing the steps, 2 runs (112 atoms): 428 to 482 s each on 16 vCPUs (Intel Xeon)."]}